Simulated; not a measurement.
{"material": "amorphous La₅₇Zr₄₃ oxynitride with 40% N", "family": "amorphous high-κ oxides", "design": {"base": "La", "second": "Zr", "second_percent": 43, "third": null, "third_percent": 0, "fourth": null, "fourth_percent": 0, "nitrogen": 40}, "nominal_atomic_percent": {"La": 23.46, "N": 23.53, "O": 35.3, "Zr": 17.7}, "method": "The learned potential PET-MAD-S 1.6 cooled 6 melts of about 102 atoms (starting temperature 4100 to 4500 K) at 90 to 98 K/ps, with its pressure corrected to DFT's, to 45% of their starting temperature, and then to 300 K in a few ps. r²SCAN+rVV10 then relaxed each glass's atoms and volume at 0 K. Springs kept the hot anions from pairing. So fast a quench leaves more disorder than a real glass has, and the composition may really crystallise or unmix. VASP then calculated the cells in r²SCAN+rVV10 at one k-point, without spin. A cell counts as relaxed if no force is over 0.15 eV/Å. A learned potential proposes how the ions follow a strain or a field, and directions in which it slides are pinned. That can leave one cell's modulus a fifth too high. The moduli are Voigt's averages, an upper bound. Neighbours are counted within 1.32 times the cation's usual distance to its three nearest anions, and their means are over the cations. The mean bond length averages each kind of bond's median. The formation energy is from the elements' crystals and molecules, whose runs had their own cutoff and k-meshes, with no correction. The electrons' responses are plain r²SCAN's. The spectrum is of independent electrons on a finer mesh, with the empty bands raised by HSE06's shift. Tauc's line is fitted where α is 30,000 to 200,000 per cm, and no gap is given where it ends well below the cells' lowest transitions. The index is at 633 nm, from ε∞ in a finite field, with that spectrum's dispersion.", "check_against_measurements": {"summary": "Against measurements on dense films and bulk glasses of oxides and oxynitrides, this method's mean error, and its root-mean-square error in a change, were: density 1% low and 5% (45 cases); Young's modulus 18% low and 21% (29 cases); index 1% high and 3% (34 cases); dielectric constant κ 3% low and 37% (76 cases); Tauc gap 13% low and 23% (31 cases, and 1 with no value). Over amorphous materials of all sorts, they were 1% high and 2% for 50 bond lengths, and 1% high and 13% for 53 coordination numbers. No formation energy or thermal conductivity was compared.", "properties": {"density": {"bar": "met", "least_change_taken_as_resolved": "12%"}, "Young's modulus": {"bar": "missed, with an error in a change of 21% (23% among films), against a bar of 11% and 64% for predicting no change", "least_change_taken_as_resolved": "26%"}, "refractive index": {"bar": "missed, with an error in a change of 4.1% among films, against a bar of 3.5% and 19% for predicting no change", "least_change_taken_as_resolved": "7%"}, "dielectric constant κ": {"bar": "missed, with an error in a change of 37% (45% among films), against a bar of 15% and 90% for predicting no change", "least_change_taken_as_resolved": "57%"}, "Tauc gap": {"bar": "missed, with an error in a change of 23%, against a bar of 9% and 39% for predicting no change", "least_change_taken_as_resolved": "26%"}, "mean bond length": {"bar": "missed, with an error in a change of 2.7% among films, against a bar of 2% and 22% for predicting no change", "least_change_taken_as_resolved": "4%"}, "mean coordination number": {"bar": "missed, with an error in a change of 13% (15% among films), against a bar of 10% and 69% for predicting no change", "least_change_taken_as_resolved": "17%"}}}, "known_limit": "In the comparison with measurements, five of nine films with much La or Zr had a calculated κ of 1.6 to 1.8 times the measured one, though two of LaLuO₃ had a third too little. So a rise in κ that comes from adding either may not be real.", "density_g_per_cm3": {"mean": 5.918, "standard_error": 0.054, "cells": 6}, "youngs_modulus_gpa": {"mean": 83.855, "standard_error": 2.687, "cells": 6}, "refractive_index": {"mean": 2.4, "standard_error": 0.019, "cells": 4}, "static_dielectric_constant": {"mean": 29.005, "standard_error": 1.736, "cells": 4}, "tauc_gap_ev": {"mean": 3.075, "standard_error": 0.039, "cells": 4}, "mean_coordination": {"mean": 5.893, "standard_error": 0.074, "cells": 6}, "mean_bond_length_angstrom": {"mean": 2.357, "standard_error": 0.009, "cells": 6}, "formation_energy_ev_per_atom": {"mean": -2.808, "standard_error": 0.003, "cells": 6}, "reuss_lower_bound_on_youngs_modulus_gpa": 67.448, "neighbours": {"La": {"N": {"number": 2.125, "median_distance_angstrom": 2.57}, "O": {"number": 4.201, "median_distance_angstrom": 2.467}}, "N": {"La": {"number": 2.125, "median_distance_angstrom": 2.57}, "Zr": {"number": 2.153, "median_distance_angstrom": 2.124}}, "O": {"La": {"number": 2.801, "median_distance_angstrom": 2.467}, "Zr": {"number": 1.222, "median_distance_angstrom": 2.132}}, "Zr": {"N": {"number": 2.87, "median_distance_angstrom": 2.124}, "O": {"number": 2.444, "median_distance_angstrom": 2.132}}}, "spectrum": {"note": "Near and below the gap it includes the defect states that so fast a quench leaves.", "photon_energy_ev": [2.1, 2.6, 3.1, 3.6, 4.1, 4.6, 5.1, 5.6, 6.1], "epsilon_2": [0.0, 0.0, 0.035, 0.653, 1.951, 3.29, 4.459, 5.062, 5.268]}, "notes_on_the_results": {"remarks": ["Cell 3's response to a field is kept, but is doubtful. ", "HSE06's highest filled and lowest empty levels at Γ, which may be a defect's, lie 3.10, 3.14, 2.99, 3.37 eV apart in the cells. It puts the six levels on each side of the gap 0.78 eV further apart, on average, than r²SCAN does.", "Tauc's line is fitted to the cells' mean r²SCAN spectrum of independent electrons, raised by that much, where α is 30,000 to 200,000 cm⁻¹. α first reaches 10,000 cm⁻¹ at 3.35 eV and 100,000 cm⁻¹ at 3.95 eV.", "The cells' own indices are 2.428, 2.393, 2.430, 2.346, and those cells' mean density is 5.903 g/cm³."]}, "run_times": ["melt and quench on the learned potential PET-MAD-S 1.6 (with VASP's single points, to correct its pressure), 6 runs (102 atoms): 4,625 to 8,087 s each on 4 vCPUs (AMD EPYC, Intel Xeon).", "r²SCAN+rVV10 relaxation in VASP, 6 runs (102 atoms): 1,019 to 2,460 s each on 16 vCPUs (AMD EPYC, Intel Xeon).", "r²SCAN response to a field in VASP, 4 runs (102 atoms): 2,271 to 6,468 s each on 16 vCPUs (AMD EPYC, Intel Xeon).", "r²SCAN+rVV10 force constants in VASP, 4 runs (102 atoms): 1,137 to 1,923 s each on 16 vCPUs (AMD EPYC, Intel Xeon).", "r²SCAN+rVV10 elastic constants in VASP, 6 runs (102 atoms): 1,908 to 3,944 s each on 16 vCPUs (AMD EPYC).", "HSE06 levels in VASP, 4 runs (102 atoms): 407 to 778 s each on 16 vCPUs (AMD EPYC, Intel Xeon).", "r²SCAN optical spectrum in VASP, 4 runs (102 atoms): 1,554 to 2,158 s each on 16 vCPUs (AMD EPYC).", "a step, with no result: 9,407 s on 16 vCPUs (AMD EPYC)."]}